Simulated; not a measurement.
{"formula": "AgBiSF2", "space_group": "Cmcm", "property": "refractive index and optical absorption", "method": {"name": "r²SCAN with spin–orbit coupling, by independent particles, with the shift that would give HSE06's gap without the coupling, and without excitons, local fields or phonons", "program": "dft", "known_error": "In our tests it missed 15 measured gaps of compounds of Tl, Pb or Bi by 0.4 eV on average, mostly too low, and eight refractive indices were 4% too high."}, "notes": ["Each transition is smeared by 0.1 eV, which limits how well an onset is placed.", "The remaining notes are on the crystal's structure and ground state.", "r²SCAN puts Cu's and Ag's filled d levels too high, so such a compound's gap is typically 1 to 2 eV too narrow, and can close.", "With spin–orbit coupling a gap in r²SCAN is usually too narrow, so it needn't be nearer the real one than the gap without."], "values": {"refractive_index_at_long_wavelengths": 2.27, "electronic_permittivity": 5.15, "refractive_index_at_589_nm": 2.4, "refractive_index_at_589_nm_by_polarisation": {"along a": 2.5, "along b": 2.49, "along c": 2.22}, "birefringence_at_long_wavelengths": 0.205, "birefringence_at_589_nm": 0.284, "abbe_number": 12, "onset_of_direct_absorption_at_1_per_μm_eV": 3.4, "onset_above_band_gap_eV": 0.52, "onset_of_direct_absorption_at_10_per_μm_eV": 3.61, "direct_absorption_at_589_nm_per_μm": 0, "efficiency_of_an_ideal_solar_cell_0.5_μm_thick_by_direct_absorption_percent": 1.4}, "structure": {"cell": {"a": 3.839, "b": 14.141, "c": 7.263}, "sites": [["Ag", "4a", 0, 0, 0], ["Bi", "4c", 0, 0.2613, 0.25], ["S", "4c", 0, 0.896, 0.25], ["F", "8f", 0, 0.3076, 0.5613]], "relaxed_in": "r²SCAN", "starting_structure": "a calculated one from the Open Quantum Materials Database"}, "ground_state": {"method": "r²SCAN", "program": "dft", "energy_above_hull_meV_per_atom": 52, "magnetic_order": "none"}, "notes_on_the_results": {"notes": ["Every transition is moved up by 0.73 eV, which without the coupling would make the least direct gap 3.71 eV, as in HSE06. The coupling narrows r²SCAN's least direct gap by 0.34 eV, to 2.65 eV, which the shift makes 3.38 eV. It narrows r²SCAN's band gap by 0.32 eV, and the same change turns the 3.19 eV in HSE06 into 2.87 eV.", "Some polarisation reaches 1 per μm at 3.38 eV, and at 3.47 eV all of them do, a spread of 0.09 eV. By axis, it is first reached at 3.40 eV along a, 3.47 eV along b and 3.38 eV along c.", "Up to 10 eV, the mean ε₂, smoothed, has peaks of 7.9 at 4.2 eV and 6.0 at 6.6 eV.", "Sunlight (AM1.5G) offers 2.6 mA/cm² above the band gap of 2.87 eV, of which a film 500 nm thick on a mirror, with no reflection at its front, absorbs 0.6 by direct transitions. With only the radiative loss of a perfect absorber with that gap, a film's efficiency would be 1.4%. With so indirect a gap a real film also absorbs with a phonon's help, as silicon does, and could be far more efficient.", "Without the coupling, by the same functional and shift, absorption would reach 1 per μm at 3.77 eV, which is 0.58 eV above its band gap of 3.19 eV; the spread between polarisations would be 0.13 eV; the index at 589 nm would be 2.32; the Abbe number would be 15.4; a film's efficiency would be 0.3%."]}, "run_times": {"this_property": ["r²SCAN single point, 2 runs (10 atoms): 6 s (48 k-points) and 12 s (192 k-points) on 4 vCPUs (AMD EPYC).", "HSE06 single point with band energies (10 atoms, 48 k-points, bands at 2 k-points): 19 s on 16 vCPUs (AMD EPYC).", "r²SCAN+SOC single point with band energies (10 atoms, 48 k-points, with a search for the band edges over many further k-points): 10 s on 16 vCPUs (AMD EPYC).", "r²SCAN+SOC single point with independent-particle optics (10 atoms, 80 k-points, 5,120-point k-mesh for the optics, 78 empty bands): 18 min on 32 vCPUs (AMD EPYC).", "r²SCAN single point with independent-particle optics (10 atoms, 80 k-points, 5,120-point k-mesh for the optics, 39 empty bands): 2.6 min on 16 vCPUs (AMD EPYC).", "r²SCAN single point with independent-particle optics (10 atoms, 80 k-points, 39 empty bands): 1.8 min on 4 vCPUs (AMD EPYC).", "Together these used 11 vCPU-hours."]}}